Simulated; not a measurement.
{"formula": "La2Al3Si4", "space_group": "Cmce", "property": "relaxed structure and formation energy", "method": {"name": "r²SCAN", "program": "dft", "known_error": "On alloys and other crystals with few anions or none in our tests, it missed measured formation enthalpies by 0.05 eV per atom and volumes by 1.5% on average. Its competing phases and elements may have used any of our builds. Put on one zero, their energies agreed within 0.13 meV per atom in nine of ten, but about one magnetic run in fifty ended in another state."}, "notes": ["A learned potential took the relaxation's first steps, and DFT finished it. No distortion of lower symmetry was looked for, except any that an order of spins or orbitals brings, so the crystal may be unstable against one.", "The hull is built from a list of measured and predicted phases of these elements, in the same method. Most of those were relaxed by a learned potential and then loosely by DFT, which in a few left the potential's cell as it was.", "The states at the Fermi level are averaged over about 0.1 eV.", "A label such as Al1 counts that element's sites, in the structure's order.", "The formation energy is relative to double hcp La, fcc Al and diamond Si."], "values": {"formation_energy_eV_per_atom": -0.428, "energy_above_hull_meV_per_atom": 78, "cohesive_energy_eV_per_atom": 4.57, "band_gap_eV": 0.0, "states_at_fermi_level_per_eV_per_atom": 0.31, "unenhanced_sommerfeld_coefficient_mJ_per_K2_per_mol_of_atoms": 0.73, "density_g_per_cm3": 4.39, "volume_Å3_per_atom": 19.82, "magnetic_order": "none", "dimensions_of_bonding": 3, "is_polar": false, "nearest_neighbours_Å": {"Al–Si": 2.49, "La–Si": 3.09}, "neighbours": {"La": "8 Si at 3.09 to 3.23 Å, 7 Al at 3.25 to 3.68 Å and 3 La (1 at 3.64 and 2 at 3.98 Å)", "Al1": "6 Si (4 at 2.60 and 2 at 2.86 Å) and 4 La at 3.52 Å", "Al2": "5 Si (1 at 2.49, 2 at 2.61 and 2 at 2.83 Å), 2 Al at 3.01 Å and 4 La (2 at 3.25 and 2 at 3.42 Å)", "Si1": "3 Al (1 at 2.49 and 2 at 2.60 Å), 2 Si at 3.01 Å and 4 La at 3.17 Å", "Si2": "5 Al (2 at 2.61, 2 at 2.83 and 1 at 2.86 Å) and 4 La (1 at 3.09, 1 at 3.18 and 2 at 3.23 Å)"}, "lowest_mixture_of_other_formulas": [{"formula": "LaAl2Si2", "space_group": "P-3m1", "share_of_atoms": 0.556, "formation_energy_eV_per_atom": -0.459, "structure_is_from": "the Materials Project"}, {"formula": "LaAlSi2", "space_group": "P-3m1", "share_of_atoms": 0.444, "formation_energy_eV_per_atom": -0.564, "structure_is_from": "the Materials Project"}], "energy_above_that_mixture_meV_per_atom": 78}, "structure": {"cell": {"a": 6.027, "b": 15.046, "c": 7.869}, "sites": [["La", "8f", 0, 0.1127, 0.4152], ["Al", "4a", 0, 0, 0], ["Al", "8e", 0.25, 0.2831, 0.25], ["Si", "8e", 0.25, 0.4486, 0.25], ["Si", "8f", 0, 0.1882, 0.0496]], "relaxed_in": "r²SCAN", "before_relaxation": {"source": "a calculated one from the Open Quantum Materials Database", "space_group": "Cmce", "cell": {"a": 5.959, "b": 15.085, "c": 7.903}, "sites": [["La", "8f", 0, 0.1133, 0.416], ["Al", "4a", 0, 0, 0], ["Al", "8e", 0.25, 0.2831, 0.25], ["Si", "8e", 0.25, 0.449, 0.25], ["Si", "8f", 0, 0.1866, 0.0481]]}}, "notes_on_the_results": {"notes": ["Another structure of this formula, one built by analogy in space group Cmc2_1, lies 1 meV per atom above the crystal, which counts as a tie, and has nearly the same volume.", "No lower state came from starting with parallel or opposed spins."]}, "run_times": {"relaxation_and_ground_state": ["The learned potential PET-MAD, first guess at the structure, which DFT may not use (18 atoms): 11 s on 4 vCPUs (AMD EPYC).", "r²SCAN single point, 2 runs (18 atoms): 14 s (96 k-points, light settings) and 22 s (36 k-points, spin-polarised) on 4 vCPUs (AMD EPYC).", "r²SCAN single point, 8 runs: from 9 s (18 atoms, 96 k-points, spin-polarised, light settings) to 15 s (36 atoms, 48 k-points, spin-polarised, light settings) on 16 vCPUs (AMD EPYC), summing to 95 s.", "r²SCAN relaxation (18 atoms, 120 k-points, 6 steps): 18 s on 16 vCPUs (AMD EPYC).", "r²SCAN single point with band energies (18 atoms, 120 k-points, bands at 136 k-points): 15 s on 16 vCPUs (AMD EPYC).", "Together these used 37 vCPU-minutes."]}}